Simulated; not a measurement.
{"formula": "Ni9Zn2Sb", "space_group": "P4/mmm", "property": "electric field gradients and quadrupole couplings", "method": {"name": "r²SCAN", "program": "our DFT code", "known_error": "In our tests on 74 crystals, none a known magnet or with a U, 83 quadrupole couplings lay typically 10% from the measured ones, but small ones can be far off, and in four salts with nearly degenerate d orbitals Fe's Mössbauer splittings were mostly 1.6 to 3 times too large."}, "notes": ["The gradients are for atoms at rest. Vzz is the tensor's principal value of largest size. A coupling is the size of eQVzz/h, for the isotope's tabulated quadrupole moment Q (Stone, IAEA, INDC(NDS)-0833, 2021). A site's number counts its element's sites in the structure's order.", "Spin–orbit coupling is left out, which can move the gradients at and beside Sb. In our tests it moved some heavy elements' by next to nothing, and Bi's in Bi₂Se₃ by over half.", "The gradient at Ni1, Ni2, Ni3 and Ni4 is less sure than the known error says. In our repeats of gradients over 0.3 × 10²¹ V/m² that passed our other checks, our DFT code's and VASP's sizes differed by over a quarter at 17 of 48 sites of Ni and 12 of 44 of Ir, against 4% of all others.", "The gradients are those of the magnetic state, whose order, uneven filling of the orbitals or slight distortion can give a site a gradient or an asymmetry that the structure's symmetry forbids. Where it makes a site's atoms differ, the largest is given. An NQR line leaves out the hyperfine field of that order, which would split it.", "The remaining notes are on the crystal's structure and ground state.", "r²SCAN can give a metal moments that are too large, or that the real one lacks, and can choose the wrong order."], "caution": "Some of these results are doubtful; see the notes after them.", "structure": {"cell": {"a": 3.615, "c": 10.602}, "sites": [["Ni", "1a", 0, 0, 0], ["Ni", "2e", 0, 0.5, 0.5], ["Ni", "2g", 0, 0, 0.3375], ["Ni", "4i", 0, 0.5, 0.1772], ["Zn", "2h", 0.5, 0.5, 0.3399], ["Sb", "1c", 0.5, 0.5, 0]], "relaxed_in": "r²SCAN", "starting_structure": "a calculated one from the Alexandria database"}, "values": {"sites": {"Ni1": {"Vzz_1e21_V_per_m2": -5.32, "asymmetry": 0.0, "isotope": "61Ni", "quadrupole_coupling_size_MHz": 20.9, "highest_NQR_line_MHz": 10.4}, "Ni2": {"Vzz_1e21_V_per_m2": -0.75, "asymmetry": 0.77, "isotope": "61Ni", "quadrupole_coupling_size_MHz": 2.93, "highest_NQR_line_MHz": 1.6}, "Ni3": {"Vzz_1e21_V_per_m2": 0.61, "asymmetry": 0.0, "isotope": "61Ni", "quadrupole_coupling_size_MHz": 2.38, "highest_NQR_line_MHz": 1.19}, "Ni4": {"Vzz_1e21_V_per_m2": -2.59, "asymmetry": 0.03, "isotope": "61Ni", "quadrupole_coupling_size_MHz": 10.2, "highest_NQR_line_MHz": 5.08}, "Zn": {"Vzz_1e21_V_per_m2": 0.41, "asymmetry": 0.0, "isotope": "67Zn", "quadrupole_coupling_size_MHz": 1.21, "highest_NQR_line_MHz": 0.362}, "Sb": {"Vzz_1e21_V_per_m2": 4.06, "asymmetry": 0.0, "Vzz_axis": "along c", "isotope": "121Sb", "quadrupole_coupling_size_MHz": 53.2, "highest_NQR_line_MHz": 16.0}}}, "ground_state": {"method": "r²SCAN", "program": "our DFT code", "energy_above_hull_meV_per_atom": 21, "magnetic_order": "antiferromagnetic", "kind_of_order_is_decided_in_this_method": false}, "notes_on_the_results": {"notes": ["By Löwdin's projections, Sb's p orbital along the axis of Vzz holds 1.20 electrons, and the two across it 1.21 each on average. These counts move charge from anions to cations, so they compare only between sites with like neighbours, and to about 0.03 electron. In our tests an imbalance of under 0.2 electron followed the gradient poorly.", "At Ni1, Ni2, Ni3, Ni4 and Zn, a coarser mesh of k-points may change the gradient by up to a quarter, or by 0.04 × 10²¹ V/m² where it is small.", "The remaining notes are on the crystal's structure and ground state.", "The magnetic order is undecided, since the lowest states are too close to rank with confidence."]}, "run_times": {"this_property": ["Our DFT code, r²SCAN single point with electric field gradients, 2 runs (24 atoms, spin-polarised): 55 s (676 k-points) and 64 s (392 k-points) on 16 vCPUs (AMD EPYC).", "Our DFT code, r²SCAN single point (24 atoms, 392 k-points, spin-polarised): 78 s on 16 vCPUs (AMD EPYC).", "Together these used 53 vCPU-minutes."]}}